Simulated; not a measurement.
{"formula": "Sr4AlIrO8", "space_group": "P2_1/c", "property": "Bader charges", "method": {"name": "r²SCAN, with Bader's analysis of the density", "program": "our DFT code", "known_error": "In our tests on over 100 crystals, our DFT code's and VASP's mean charges of an element differed by 0.01 e in the median, and by about 0.3 e at most, in perchlorates, where our DFT code's match a calculation with all the electrons."}, "notes": ["Sites are numbered by element in the order of the structure's list, and are given only where an element's atoms differ by 0.05 e or more.", "A Bader charge is not an oxidation state: in a salt it's usually smaller, and in an alloy it also counts how the atoms share the space.", "Our own script averages the atoms' charges, and gives any maximum of the density on a bond between two like atoms of a non-metal or metalloid to those atoms.", "Electrons between the atoms, as in an electride, count as an atom's unless the density has a maximum there.", "The values leave out spin–orbit coupling.", "The remaining notes are on the crystal's structure and ground state.", "Without a U, r²SCAN can turn an insulating oxide or halide with moments into a metal.", "The magnetic orders were compared without spin–orbit coupling, which is strong on Ir, and can change which is lowest.", "r²SCAN can give a metal moments that are too large, or that the real one lacks, and can choose the wrong order."], "caution": "The crystal's structure or ground state is in some doubt; see the notes after the results.", "values": {"mean_charges_e": {"Sr": 1.61, "Al": 2.54, "Ir": 2.0, "O": -1.37}, "charges_of_unlike_sites_e": {"O1": -1.13, "O2": -1.44, "O3": -1.62, "O4": -1.61, "O5": -1.19, "O6": -1.16, "O7": -1.19, "O8": -1.62}, "mean_basin_volumes_Å3": {"Sr": 16.5, "Al": 3.5, "Ir": 11.1, "O": 14.8}}, "structure": {"cell": {"a": 7.153, "b": 5.722, "c": 19.666, "beta": 97.64}, "sites": [["Sr", "4e", 0.0047, 0.2454, 0.3634], ["Sr", "4e", 0.2102, 0.224, 0.5482], ["Sr", "4e", 0.3795, 0.7251, 0.7873], ["Sr", "4e", 0.4741, 0.7504, 0.5989], ["Al", "4e", 0.2351, 0.7112, 0.4424], ["Ir", "4e", 0.1467, 0.2439, 0.7104], ["O", "4e", 0.0047, 0.0018, 0.7557], ["O", "4e", 0.0484, 0.7094, 0.8755], ["O", "4e", 0.1639, 0.7041, 0.0217], ["O", "4e", 0.254, 0.0938, 0.9426], ["O", "4e", 0.2853, 0.0257, 0.1652], ["O", "4e", 0.2922, -0.0007, 0.6766], ["O", "4e", 0.3308, 0.2323, 0.2912], ["O", "4e", 0.4408, 0.6647, 0.9197]], "relaxed_in": "r²SCAN", "starting_structure": "a guess, made by putting other elements into another crystal's structure, and relaxing or resizing it with learned potentials"}, "ground_state": {"method": "r²SCAN", "program": "our DFT code", "energy_above_hull_meV_per_atom": 5, "magnetic_order": "ferromagnetic", "kind_of_order_is_decided_in_this_method": false}, "notes_on_the_results": {"notes": ["The remaining notes are on the crystal's structure and ground state.", "The magnetic order is undecided, since the lowest states are too close to rank with confidence.", "The ground state's Fermi level lies about 0.8 eV below a gap of about 1.7 eV, with 8 holes between them for every 56 atoms.", "Spin–orbit coupling takes the ground state's density of states at the Fermi level from 0.19 to 0.14 per eV per atom.", "By the formula's charges, its Ir has four 5d electrons, and in an octahedron spin–orbit coupling usually leaves such an ion with no moment (J = 0). So the real crystal may well have no moments on Ir, and no order of them. In our tests K₂OsBr₆ and Ba₂YIrO₆ kept their moments even with the coupling, though both are really non-magnetic (Warzanowski et al., doi:10.1103/PhysRevB.108.125120, 2023; and Hammerath et al., arXiv:1707.06027, 2017)."]}, "run_times": {"this_property": ["Our DFT code, r²SCAN single point with Bader charges (56 atoms, 120 k-points, spin-polarised): 4.6 min on 16 vCPUs (AMD EPYC)."]}}